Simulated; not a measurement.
{"formula": "Tl2TeBr6", "space_group": "P4/mnc", "property": "relaxed structure and ground state", "method": {"name": "r²SCAN+D3", "program": "dft", "in_general": "The crystal is relaxed with density functional theory in a plane-wave PAW code, using r²SCAN+D3, with spin. That is r²SCAN, a meta-GGA functional, with the D3(BJ) correction for dispersion forces. DFT starts from a learned potential's guess (PET-MAD or PET-OMat) where that lies near the starting structure, and from the starting structure too where the guess goes far. A few collinear magnetic orders are tried wherever a moment survives, and the relaxation keeps the starting symmetry unless such an order lowers it. All this is at 0 K, for perfectly ordered crystals, without zero-point energy, spin–orbit coupling or a Hubbard U. D3 adds an attraction between pairs of atoms, whose strength goes by their elements and their numbers of neighbours. It is used with Becke–Johnson damping and without its three-body term. D4 has one, but its pair terms differ too, since they depend on charges and have other fitted numbers. In the binding between layers, chains or molecules, that difference outweighed the triples in about half of 38 crystals that we compared. For some elements the pairs' strength can change abruptly with the number of neighbours, which put steps of up to 75 meV per atom in the energies of their measured crystals as we scaled the cells. Such steps turned up with Cr, Mn, Fe, Co, Ni, Ge, Mo, Tc, Ru, Pd, In, Sn, W, Re, Tl and Pb, though seldom with some of them.", "caveats": ["Spin–orbit coupling, which is left out, may narrow this gap. In our tests on 202 insulators with thallium, pooled over methods from PBE and r²SCAN to hybrids and G₀W₀, it took 0.15 eV off the gap in the median, and up to 1.0."]}, "notes": ["The dispersion term of r²SCAN+D3 can change abruptly with an atom's number of neighbours. As we scaled measured crystals' cells, this put steps of up to 6 meV per atom in the energies of some with Tl. We didn't check this crystal or its elements' references for such a step. One could make its cell and energy wrong."], "caution": "Some of these results are doubtful; see the notes after them.", "values": {"volume_Å3_per_atom": 34.17, "density_g_per_cm3": 5.49, "formation_energy_eV_per_atom": -0.698, "band_gap_eV": 2.14, "least_direct_gap_eV": 2.38, "magnetic_order": "none"}, "structure": {"cell": {"a": 7.518, "c": 10.882}, "sites": [["Tl", "4d", 0, 0.5, 0.25], ["Te", "2a", 0, 0, 0], ["Br", "4e", 0, 0, 0.2495], ["Br", "8h", 0.2271, 0.2799, 0]], "relaxed_in": "r²SCAN+D3", "starting_structure": "a measured one from the Crystallography Open Database", "before_relaxation": {"space_group": "P4/mnc", "cell": {"a": 7.468, "c": 10.682}, "sites": [["Tl", "4d", 0, 0.5, 0.25], ["Te", "2a", 0, 0, 0], ["Br", "4e", 0, 0, 0.255], ["Br", "8h", 0.2292, 0.2883, 0]]}}, "measured": ["Measured at an unlisted temperature: a = 7.468 Å and c = 10.682 Å (Journal of Alloys and Compounds 367, 115, 2004; COD 1533512). The relaxed volume is 3.2% larger. In the measured cell, the relaxed fractional coordinates put every atom within 0.07 Å of its measured place."], "notes_on_the_results": {"notes": ["Relaxed Tl₂TeBr₆: space group P4/mnc, 18 atoms in the primitive cell, 34.17 Å³ per atom, 5.49 g/cm³", "Neighbours: Tl has 12 Br (4 at 3.61, 4 at 3.76 and 4 at 4.00 Å) [TlBr₁₂ cuboctahedron]. Te has 6 Br (4 at 2.71 and 2 at 2.72 Å) [TeBr₆ octahedron]. Br1 has 1 Te at 2.72 Å and 4 Tl at 3.76 Å. Br2 has 1 Te at 2.71 Å and 4 Tl (2 at 3.61 and 2 at 4.00 Å).", "DFT ends in this structure from the starting structure.", "Formation energy: −0.698 eV per atom, from hcp Tl (space group P6_3/mmc), trigonal Te (space group P3_121) and solid Br₂ (space group Cmce).", "D3's coefficients for Tl aren't steady in this crystal. As its lengths go from 85% to 102%, their change moves D3's energy by 34 meV per atom, by the program s-dftd3. In our tests of HSE06+D3, crystals in which it moved by over 8 meV per atom typically came out 2% larger in volume than in r²SCAN+rVV10, and others 3% smaller. So this cell and its energy may be false.", "Magnetism: no moments survive from a start with parallel spins.", "Band gap (r²SCAN+D3): 2.14 eV, indirect, from M to R. The least direct gap is 2.38 eV, at R. Spin–orbit coupling, which is left out, may narrow this gap. In our tests on 202 insulators with thallium, pooled over methods from PBE and r²SCAN to hybrids and G₀W₀, it took 0.15 eV off the gap in the median, and up to 1.0."], "on_the_method": {"caveats": ["D3's coefficients for Tl aren't steady in this crystal. As its lengths go from 85% to 102%, their change moves D3's energy by 34 meV per atom, by the program s-dftd3. In our tests of HSE06+D3, crystals in which it moved by over 8 meV per atom typically came out 2% larger in volume than in r²SCAN+rVV10, and others 3% smaller. So this cell and its energy may be false.", "D3's coefficients change steeply with this crystal's size, which may have given it a false cell, energy, modulus or magnetic order."]}}, "run_times": {"this_calculation": ["r²SCAN+D3 single point, 2 runs (18 atoms, spin-polarised): 33 s (18 k-points) and 33 s (3×3×3 k-mesh) on 4 vCPUs (Intel Xeon).", "r²SCAN+D3 relaxation, 2 runs (18 atoms, 18 k-points): 33 s (6 steps) and 40 s (9 steps) on 4 vCPUs (Intel Xeon).", "r²SCAN+D3 relaxation, 3 runs (18 atoms): from 9 s (3×3×3 k-mesh, 5 steps) to 10 s (64 k-points, 2 steps) on 16 vCPUs (Intel Xeon), summing to 28 s.", "r²SCAN+D3 single point with band energies, 2 runs (18 atoms, 3×3×3 k-mesh): 8 s (bands at 29 k-points) and 8 s (bands at 18 k-points) on 16 vCPUs (Intel Xeon).", "s-dftd3, D3 dispersion energies at several volumes (18 atoms): 1 s on 4 vCPUs (AMD EPYC).", "Together these used 21 vCPU-minutes."]}}